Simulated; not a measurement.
{"formula": "Zr3Mn2Pt", "space_group": "P4/mmm", "property": "magnetic moments under pressure", "method": {"name": "r²SCAN, from cells of slightly less and more volume with the shape and atoms relaxed, at 0 K", "program": "dft", "known_error": "In our tests of r²SCAN on three strongly magnetic metals, the net moment's fall with pressure was within 12% of the measured one in two of them, but three times too small in YFe₂, and in 29 crystals whose d ln m/d ln V was 1 or more, another meta-GGA found no magnetic order in half, and typically differed by a factor of two in the rest."}, "notes": ["r²SCAN can give V, Cr or Mn moments that are too large, or that the real metal lacks, and may then make it far too soft. In one test, on ten metals in which a third or more of the atoms were of those elements and had at least 1 μB, three bulk moduli were 24 to 43% below the measured ones, and the rest within 18%.", "The values leave out spin–orbit coupling.", "The remaining notes are on the crystal's structure and ground state.", "r²SCAN can give a metal moments that are too large, or that the real one lacks, and can choose the wrong order.", "r²SCAN's large moments on Mn made several metals' volumes over 5% too large in our tests."], "structure": {"cell": {"a": 3.304, "c": 10.248}, "sites": [["Zr", "1a", 0, 0, 0], ["Zr", "2g", 0, 0, 0.3352], ["Mn", "2h", 0.5, 0.5, 0.1722], ["Pt", "1d", 0.5, 0.5, 0.5]], "relaxed_in": "r²SCAN", "starting_structure": "a guess, made by putting other elements into a known structure and scaling its cell"}, "values": {"log_moment_slope_with_log_volume": 1.19, "hydrostatic_bulk_modulus_GPa": 89.6}, "ground_state": {"method": "r²SCAN", "program": "dft", "energy_above_hull_meV_per_atom": 133, "magnetic_order": "antiferromagnetic"}, "notes_on_the_results": {"notes": ["With 2% less and more volume (steps of 0.02 in ln V), and the shape and atoms relaxed, in the same magnetic order, the pressure changes by +1.81 and −1.77 GPa, which is a bulk modulus of 89.6 GPa. Each 1% of volume changes a by 0.23% and c by 0.54%.", "The integral of the spin density's size, which is 1.62 μB per atom, changes by −2.49% when squeezed and by +2.25% when stretched, so d ln m/d ln V is 1.19."]}, "run_times": {"this_property": ["r²SCAN relaxation in a fixed cell, 7 runs (12 atoms, 484 k-points, spin-polarised): from 19 s (2 steps) to 64 s (4 steps) on 16 vCPUs, summing to 3.9 min."]}}